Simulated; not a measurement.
{"formula": "Cs2KLiTe2", "space_group": "Ibam", "property": "Bader charges", "method": {"name": "r²SCAN+rVV10, with Bader's analysis of the density", "program": "our DFT code", "known_error": "In our tests on over 100 crystals, our DFT code's and VASP's mean charges of an element differed by 0.01 e in the median, and by about 0.3 e at most, in perchlorates, where our DFT code's match a calculation with all the electrons."}, "notes": ["A Bader charge is not an oxidation state: in a salt it's usually smaller, and in an alloy it also counts how the atoms share the space.", "Our own script averages the atoms' charges, and gives any maximum of the density on a bond between two like atoms of a non-metal or metalloid to those atoms.", "The values leave out spin–orbit coupling.", "The remaining notes are on the crystal's structure and ground state.", "The gap in r²SCAN+rVV10 is typically 20 to 30% too narrow, by our tests.", "With spin–orbit coupling a gap in r²SCAN+rVV10 is usually too narrow, so it needn't be nearer the real one than the gap without."], "structure": {"cell": {"a": 7.791, "b": 16.601, "c": 7.502}, "sites": [["Cs", "8j", 0.2491, 0.3294, 0], ["K", "4a", 0, 0, 0.25], ["Li", "4b", 0.5, 0, 0.25], ["Te", "8j", 0.2089, 0.5988, 0]], "relaxed_in": "r²SCAN+rVV10", "starting_structure": "a calculated one from the Alexandria database"}, "values": {"mean_charges_e": {"Cs": 0.74, "K": 0.74, "Li": 0.89, "Te": -1.55}, "mean_basin_volumes_Å3": {"Cs": 43.1, "K": 21.9, "Li": 4.5, "Te": 63.1}}, "ground_state": {"method": "r²SCAN+rVV10", "program": "our DFT code", "energy_above_hull_meV_per_atom": 40, "magnetic_order": "none"}, "run_times": {"this_property": ["Our DFT code, r²SCAN+rVV10 single point with Bader charges (12 atoms, 75 k-points): 71 s on 4 vCPUs (Intel Xeon)."]}}